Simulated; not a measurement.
{"formula": "ZnGaAlO4", "space_group": "Imma", "property": "point defect", "of": {"defect": "Si on Al's site"}, "method": {"name": "r²SCAN supercell at one k-point, searched from several starting structures in PBEsol, corrected for its size, and set against HSE06's band edges", "program": "VASP 6.6.1, with our DFT code for the band edges and the permittivity, and pydefect 0.10.1 for the correction"}, "notes": ["Charges from +1 to −1 were calculated, in a supercell of 84 atoms whose images lie 10.0 Å apart. There, at one mean-value k-point, away from Γ, VASP relaxed eleven defect structures with PBEsol, and then, with r²SCAN, the best at each charge that the defect held. A relaxation stops, often at its first step in the second functional, once it is predicted to gain under 4 meV more in the first or 8 meV in the second, and that gain is counted. One that runs out of steps may have up to 50 meV left. The size correction (after Kumagai and Oba) uses a static permittivity of 9.4 to 9.7 by axis.", "The remaining notes are on the crystal's structure and ground state.", "The gap in r²SCAN is typically 20 to 30% too narrow, by our tests."], "caution": "Some of these results are doubtful; see the notes after them.", "structure": {"cell": {"a": 5.76, "b": 5.835, "c": 8.22}, "sites": [["Zn", "4e", 0, 0.25, 0.6266], ["Ga", "4a", 0, 0, 0], ["Al", "4c", 0.25, 0.25, 0.25], ["O", "8h", 0, 0.0309, 0.2414], ["O", "8i", 0.2298, 0.25, 0.0176]], "relaxed_in": "r²SCAN", "starting_structure": "a calculated one from the Alexandria database"}, "values": {"host_band_gap_eV": 5.1, "stable_charges": [1, 0], "transition_levels": [{"charges": "+1/0", "above_valence_band_eV": 5.05, "below_conduction_band_eV": 0.05, "kind": "shallow donor"}], "formation_energy_with_fermi_level_at_valence_band_top_eV": {"+1": -2.81, "0": 2.25}, "formation_energy_with_fermi_level_in_mid_gap_eV": -0.26, "growth_for_these_energies": {"favours_the_defect": "most", "chemical_potentials_from_elements_at_0_K_eV": {"Si": -2.29, "Al": -3.36}, "in_equilibrium_with": ["the phases into which the crystal would decompose, in its place", "elemental Zn", "solid ZnAl₂O₄ from the Materials Project", "solid SiO₂ from the Materials Project"]}}, "ground_state": {"method": "r²SCAN", "program": "our DFT code", "energy_above_hull_meV_per_atom": 8, "magnetic_order": "none"}, "notes_on_the_results": {"notes": ["Aligned by the mean electrostatic potential, HSE06's valence-band top lies 0.88 eV below r²SCAN's, and its conduction-band bottom 0.29 eV above r²SCAN's, whose gap is 3.93 eV with the supercell's settings. Unless it is said below, a deep level stays put while those edges move, so its depth changes by that edge's shift.", "The level (+1/0) is shallow: no deeper state of its electron was found by a search that began in PBEsol, and a hydrogen-like model with a calculated band mass of 0.32 free-electron masses binds it by roughly 0.047 eV.", "At a charge of +1, it has 6 O at 1.82 Å, where Al had 6 O at 1.92 Å.", "These energies put the crystal 8 meV per atom above its competing phases of other formulas, which is within the functional's error, so it is taken as level with them, which narrows the chemical potentials' range or fixes them.", "At a charge of −1 the extra electrons spread widely from each of the search's usual starting structures that settled in PBEsol, whose conduction band lies too low. So four distorted starting structures were relaxed again at a k-point where that band lies 0.92 eV higher. The lowest structure that kept those electrons localised was relaxed in r²SCAN at the usual k-point, and kept them there too.", "With the Fermi level at the valence-band top, the formation energy is 9.07 eV at a charge of −1. By these runs that charge is never stable, and in a larger cell the defect may not keep it.", "O₂ is taken as no richer than at 1000 K and 1 bar, and all else is at 0 K. With the Fermi level less than 2.81 eV above the valence-band top its energy is below zero, so it would form until it had pushed the Fermi level back.", "Only the nearest neighbours are listed, so longer bonds may be left out. HSE06 often makes so wide a gap too narrow, by a few tenths of an eV or, in the widest, by over 2 eV, so levels may lie further from one edge or both than is given, and one just inside the true gap may be missed. The edges' error also passes into the formation energies of charged states, and of those with a shallow or localised carrier."], "on_the_method": {"known_error": "Twenty donors' levels were 0.15 eV from measured ones on average, but the seven deeper than 0.1 eV were 0.4 off and the worst 1.4; formation energies were 0.5 eV off for Schottky and Frenkel pairs, nearly all in halides, and a like calculation of neutral oxygen vacancies was 0.8 eV off."}}, "run_times": {"this_property": ["Our DFT code, r²SCAN single point (14 atoms, 4×4×4 k-mesh): 5 s on 4 vCPUs (Intel Xeon 6975P-C).", "Our DFT code, HSE06 single point with band energies (14 atoms, 48 k-points, bands at 2 k-points): 25 s on 16 vCPUs (Intel Xeon).", "Our DFT code, r²SCAN single point with band energies (14 atoms, 5×5×5 k-mesh, bands at 4 k-points): 9 s on 4 vCPUs (Intel Xeon 6975P-C).", "Our DFT code, r²SCAN DFPT Γ-point phonons, permittivity and Born charges with their ground state (14 atoms, 4×4×4 k-mesh, further k-points of its own for the field's response): 63 s on 4 vCPUs (Intel Xeon 6975P-C).", "pydefect, finite-size charge corrections, 12 runs: 2 to 3 s each on 4 vCPUs (AMD EPYC), summing to 34 s.", "Its runs, timed or not, include those on the perfect crystal, and any on an element, but not those behind its hull of competing phases."]}}